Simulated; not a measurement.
{"formula": "LiNdSn", "space_group": "P6_3mc", "property": "optical response and colour of a metal", "method": {"name": "r²SCAN", "program": "our DFT code", "known_error": "In our tests on 21 metals, its reflectance near 633 nm missed the measured one by 4 percentage points in the median, but by 19 to 28 in copper, TiN and AuAl₂, and in an earlier test by 38 in VN."}, "notes": ["The spectrum is that of independent particles, without local fields or spin–orbit coupling. The free electrons' damping isn't calculated, but taken as 0.1 eV. The transitions between bands are smeared by 0.1 eV, and their lifetimes, which would smooth peaks and dips, are left out.", "A reflectance is a flat surface's at normal incidence, and the colour is that of its mirror reflection in daylight. They and ε are means over polarisations. The film is free-standing and has that mean ε, and the sunlight is AM1.5G. The sphere is far smaller than the wavelength, and a value for a range is a mean over photon energy. The dip is the lowest clear local minimum from 390 to 750 nm, and its place is only rough.", "The 4f electrons of Nd are held in the core, so every transition from or to them is missing.", "The lowest plasmon is taken as the first energy at which ε₁ rises through zero with an ε₂ under 2, or under 5 if that zero is sharp. The strongest peak of energy loss can lie far higher. Over 8 eV ε₁ often grazes zero, so the plasmon can be many eV wide, and another zero could have counted. Its energy hasn't been tested against measurement.", "The remaining notes are on the crystal's structure and ground state.", "Nd is calculated as trivalent, with its 4f electrons held in the core, so their moment and levels are left out. Its PAW file is pslibrary's, regenerated with an added f projector that was set by agreement with VASP.", "The ground state's values with spin–orbit coupling are our DFT code's without it, plus the changes that VASP finds in r²SCAN, since our DFT code can't add it with our PAW files that hold 4f electrons in the core."], "values": {"unscreened_plasma_energy_of_free_electrons_eV": 1.64, "least_unscreened_plasma_energy_over_polarisations_eV": 1.46, "polarisation_of_plasmon_and_onset": "across c", "lowest_plasmon_eV": 12.54, "interband_onset_eV": null, "reflectance_percent": {"450 nm": 38, "550 nm": 45, "633 nm": 50, "650 nm": 50}, "permittivity_at_633_nm": {"ε1": 1.5, "ε2": 19}, "dip_in_reflectance": {"wavelength_nm": 400, "reflectance_percent": 36}, "interband_ε2": {"0.5 eV": 15, "0.75 eV": 19, "1 eV": 18, "1.25 eV": 18, "1.5 eV": 18, "2 eV": 18, "3 eV": 9.1, "5 eV": 10}, "colour_CIELAB": {"L*": 73, "a*": 2, "b*": 8, "C*": 9}, "sunlight_absorbed_by_an_opaque_piece_percent": 54, "daylight_through_a_10_nm_film_percent": 33, "width_of_hyperbolic_range_eV": 0.0, "absorption_of_a_small_sphere_in_water_um2_per_um3": {"400 to 700 nm": 18, "700 to 1350 nm": 5.3}, "mean_interband_ε2_from_800_to_2500_nm": 18}, "structure": {"cell": {"a": 9.513, "c": 7.733}, "sites": [["Li", "2b", "1/3", "2/3", 0], ["Li", "6c", 0.1667, 0.8333, 0.3908], ["Nd", "2a", 0, 0, 0.177], ["Nd", "6c", 0.4894, 0.5106, 0.682], ["Sn", "2b", "1/3", "2/3", 0.4145], ["Sn", "6c", 0.1667, 0.8333, 0.9463]], "relaxed_in": "r²SCAN", "starting_structure": "a calculated one from the Materials Project"}, "ground_state": {"method": "r²SCAN", "program": "our DFT code", "energy_above_hull_meV_per_atom": 0, "magnetic_order_without_4f_moments": "none"}, "notes_on_the_results": {"notes": ["The free electrons' plasma energy is 1.64 eV (1.7 across c and 1.5 along c). The plasmon is given for light polarised across c, where the crystal conducts best. That polarisation's ε₁ first rises through zero at 0.49 eV, but with an ε₂ of 17 that is too damped to count as a plasmon. The lowest zero that is sharp, or has little loss, is the plasmon at 12.54 eV.", "Up to 8 eV, the mean ε₂ of the transitions between bands has local peaks of 20 at 1.8 eV and 11 at 4.7 eV. For light polarised across c, the ε₂ of the transitions between bands is already over 1 at 0.3 eV, the lowest energy that is looked at, so no onset is given. A clear window, in which it stays under 1 just above the plasmon, is looked for only where the plasmon lies under 5 eV.", "At 633 nm, by axis, ε is 2.6 + 14i across c and −0.53 + 27i along c. Depending on the polarisation, it reflects 45% across c and 59% along c, a contrast of 14 points.", "The absorption of a small sphere of it in water has no strong, clear peak between 0.5 and 5 eV, but rises to 51 μm² per μm³ by 5 eV. The sphere's plasmon needs ε₁ near −3.5 and a small ε₂.", "From 4.24 eV to 4.78 eV, ε₁ is negative for one polarisation and positive for another, and that is the widest of several such stretches. But to count as hyperbolic it has to be larger in size than ε₂ in both, and no such range is 0.05 eV wide. Within that stretch it comes nearest at 4.40 eV, where ε is 2.1 + 10i across c and −1.5 + 11i along c."]}, "run_times": {"this_property": ["Our DFT code, r²SCAN single point with independent-particle optics (24 atoms, 150 k-points, 320 bands, k·p interpolation between the k-points): 2.0 min on 16 vCPUs (AMD EPYC)."]}}